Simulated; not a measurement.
{"formula": "Dy3Pd2Ga9", "space_group": "Immm", "property": "Bader charges", "method": {"name": "r²SCAN, with Bader's analysis of the density", "program": "our DFT code", "known_error": "In our tests on ten compounds of lanthanides with 4f in the core, our DFT code's charge on the lanthanide was 0.03 to 0.08 e higher than VASP's, and no other element's differed by more."}, "notes": ["Sites are numbered by element in the order of the structure's list, and are given only where an element's atoms differ by 0.05 e or more.", "A Bader charge is not an oxidation state: in a salt it's usually smaller, and in an alloy it also counts how the atoms share the space.", "Our own script averages the atoms' charges, and gives any maximum of the density on a bond between two like atoms of a non-metal or metalloid to those atoms.", "Electrons between the atoms, as in an electride, count as an atom's unless the density has a maximum there.", "The remaining notes are on the crystal's structure and ground state.", "Dy is calculated as trivalent, with its 4f electrons held in the core, so their moment and levels are left out. Its PAW file is pslibrary's, regenerated with an added f projector that was set by agreement with VASP."], "values": {"mean_charges_e": {"Dy": 1.51, "Pd": -0.83, "Ga": -0.32}, "charges_of_unlike_sites_e": {"Ga1": -0.02, "Ga2": -0.29, "Ga3": -0.43}, "mean_basin_volumes_Å3": {"Dy": 16.9, "Pd": 19.6, "Ga": 17.7}}, "structure": {"cell": {"a": 4.244, "b": 9.424, "c": 12.482}, "sites": [["Dy", "2a", 0, 0, 0], ["Dy", "4i", 0, 0, 0.3028], ["Pd", "4h", 0, 0.1892, 0.5], ["Ga", "2d", 0.5, 0, 0.5], ["Ga", "8l", 0, 0.2808, 0.138], ["Ga", "8l", 0, 0.3672, 0.3431]], "relaxed_in": "r²SCAN", "starting_structure": "a calculated one from the Materials Project"}, "ground_state": {"method": "r²SCAN", "program": "our DFT code", "energy_above_hull_meV_per_atom": 0, "magnetic_order_without_4f_moments": "none"}, "run_times": {"this_property": ["Our DFT code, r²SCAN single point with Bader charges (14 atoms, 400 k-points): 23 s on 16 vCPUs (AMD EPYC)."]}}